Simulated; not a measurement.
{"formula": "SnS1.744O0.256", "space_group": "P-3m1", "property": "random alloy", "of": {"alloy": "Sn(S1-xOx)2", "x": 0.128}, "method": {"name": "r²SCAN+rVV10 on a special quasirandom cell of 117 atoms, at 0 K and without the entropy of mixing; the gap is HSE06's without spin–orbit coupling, self-consistent on one k-point, plus what a dense mesh adds in the end members, and with degenerate band edges averaged", "program": "The DFT code, and icet 4.0 for the arrangement", "known_error": "In our tests on 150 semiconductors to which it gave 1 to 4 eV, HSE06 missed the measured gap by 0.3 eV on average, and was up to about 1 eV too narrow in ionic ones."}, "notes": ["The distances are means over each shared site's 3 nearest atoms.", "The formation energy is relative to grey Sn, orthorhombic S₈ and O₂ molecules.", "Coordinates of k are in the reciprocal axes of the conventional cell."], "caution": "Some of these results are doubtful; see the notes after them.", "values": {"band_gap_eV": 2.55, "band_gap_with_spin_orbit_eV": 2.55, "gap_type": null, "bowing_at_this_x_eV": null, "end_members_gaps_in_this_structure_eV": {"SnS2": 2.32, "SnO2": 3.63}, "mixing_energy_meV_per_atom": 27.9, "interaction_parameter_eV_per_shared_site": 0.374, "formation_energy_eV_per_atom": -0.647, "density_g_per_cm3": 4.42, "volume_Å3_per_atom": 22.39, "volume_above_vegards_law_percent": 3.6, "mean_nearest_neighbour_distances_Å": {"Sn–S": 2.56, "Sn–O": 2.15}}, "structure": {"cell": {"a": 3.59, "c": 6.02}, "sites": [["Sn", "1a", 0, 0, 0], [{"S": 0.872, "O": 0.128}, "2d", "1/3", "2/3", 0.2325]], "relaxed_in": "r²SCAN+rVV10", "starting_structure": "one between the relaxed SnS2 and SnO2, both begun in the structure of SnS2, which is a measured one from the Crystallography Open Database"}, "ground_state": {"method": "r²SCAN+rVV10", "program": "dft", "energy_above_hull_meV_per_atom": 58}, "notes_on_the_results": {"notes": ["The valence top has only 10% of its weight near k = (0.09, 0.09, 0), unlike an end member's, so the gap counts as neither direct nor indirect. It may be narrower in a larger cell.", "The bowing has no value, since a band edge is unlike the end members'. Taken as they stand, the gaps would give 3.76 eV.", "That figure is of the gap from near k = (0.09, 0.09, 0) to near k = (0, 0.47, 0.31), which is 2.32 eV in SnS2 and 7.43 in SnO2.", "Among measured and predicted phases the hull is of SnS2 (P-3m1) and SnO2 (P4_2/mnm), and lies 30 meV per atom below the end members in this structure, from which the mixing energy is taken.", "The structure is the supercell's average, in SnS2's symmetry, and the atoms lie up to 0.70 Å from its sites. A learned potential took the relaxation's first steps, and DFT finished it."]}, "run_times": {"this_property": ["The learned potential PET-MAD, first guess at the structure, which DFT may not use, 2 runs (3 atoms): 9 to 12 s each on 4 vCPUs (Intel Xeon).", "r²SCAN+rVV10 single point, 2 runs (3 atoms): 8 s (108 k-points) and 10 s (144 k-points, spin-polarised) on 4 vCPUs (AMD EPYC 7R43).", "r²SCAN+rVV10 relaxation, 2 runs (3 atoms): 5 s (144 k-points, 7 steps) and 12 s (700 k-points, 4 steps) on 4 vCPUs (Intel Xeon).", "r²SCAN+rVV10 single point with band energies, 3 runs (3 atoms, 196 k-points): from 3 s (bands at 15 k-points) to 5 s (bands at 127 k-points) on 4 vCPUs (Intel Xeon 6975P-C), summing to 12 s.", "r²SCAN+rVV10+SOC single point with band energies (3 atoms, 108 k-points, bands at 12 k-points): 4 s on 4 vCPUs (Intel Xeon 6975P-C).", "r²SCAN+rVV10 single point, 4 runs (3 atoms): from 6 s (240 k-points, spin-polarised) to 9 s (312 k-points) on 4 vCPUs (Intel Xeon), summing to 27 s.", "r²SCAN+rVV10 relaxation, 5 runs (3 atoms): from 5 s (240 k-points, 2 steps) to 8 s (240 k-points, 7 steps) on 4 vCPUs (Intel Xeon), summing to 32 s.", "r²SCAN+rVV10 relaxation (117 atoms, 2×2×2 k-mesh, 6 steps): 2.4 min on 16 vCPUs (Intel Xeon).", "r²SCAN+rVV10 single point with band energies, 4 runs (3 atoms): from 4 s (39 k-points, bands at 4 k-points) to 6 s (240 k-points, bands at 193 k-points) on 4 vCPUs (Intel Xeon), summing to 20 s.", "r²SCAN+rVV10 single point with band energies (117 atoms, 1 k-point, bands at 7 k-points): 1.8 min on 16 vCPUs (Intel Xeon).", "The learned potential PET-MAD, relaxations of the shaken end members, with the choice of their supercell (117 atoms): 42 s on 4 vCPUs (Intel Xeon).", "HSE06 single point with band energies, 4 runs (3 atoms, bands at 4 k-points): from 5 s (240 k-points) to 10 s (39 k-points) on 16 vCPUs (Intel Xeon), summing to 29 s.", "icet and the learned potential PET-MAD, search for a special quasirandom structure, and its relaxation to start DFT from (117 atoms): 63 s on 4 vCPUs (Intel Xeon).", "r²SCAN+rVV10+SOC single point with band energies, 2 runs (3 atoms, 39 k-points, bands at 4 k-points): 6 to 8 s each on 4 vCPUs (Intel Xeon).", "HSE06 single point with unfolded bands (117 atoms, 1 k-point, bands at 3 k-points): 38 min on 32 vCPUs (Intel Xeon).", "Together these used 22 vCPU-hours.", "Of these, the runs added for a random alloy's supercell (methods run: a learned potential, r²SCAN+rVV10, HSE06, r²SCAN+rVV10+SOC) used 22 vCPU-hours.", "A calculation may also rest on runs that weren't added for it.", "Its runs, timed or not, include those on its pure end members."]}}